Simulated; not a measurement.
{"formula": "Mg2Au2Al3", "space_group": "C2/m", "property": "optical response and colour of a metal", "method": {"name": "r²SCAN", "program": "dft", "known_error": "In our tests on 21 metals, its reflectance near 633 nm missed the measured one by 4 percentage points in the median, but by 19 to 28 in copper, TiN and AuAl₂, and in an earlier test by 38 in VN."}, "notes": ["The spectrum is that of independent particles, without local fields or spin–orbit coupling. The free electrons' damping isn't calculated, but taken as 0.1 eV. The transitions between bands are smeared by 0.1 eV, and their lifetimes, which would smooth peaks and dips, are left out.", "A reflectance is a flat surface's at normal incidence, and the colour is that of its mirror reflection in daylight. They and ε are means over polarisations. The film is free-standing and has that mean ε, and the sunlight is AM1.5G. The sphere is far smaller than the wavelength, and a value for a range is a mean over photon energy. The dip is the lowest clear local minimum from 390 to 750 nm, and its place is only rough.", "r²SCAN puts the filled d bands of Au too high, so any transitions from them begin too low, in a true metal by some tenths of an eV.", "The lowest plasmon is taken as the first energy at which ε₁ rises through zero with an ε₂ under 2, or under 5 if that zero is sharp. The strongest peak of energy loss can lie far higher. Over 8 eV ε₁ often grazes zero, so the plasmon can be many eV wide, and another zero could have counted. Its energy hasn't been tested against measurement."], "values": {"unscreened_plasma_energy_of_free_electrons_eV": 6.1, "least_unscreened_plasma_energy_over_polarisations_eV": 5.22, "polarisation_of_plasmon_and_onset": "in the direction in which the crystal conducts best", "lowest_plasmon_eV": 15.3, "interband_onset_eV": null, "reflectance_percent": {"450 nm": 64, "550 nm": 61, "633 nm": 65, "650 nm": 65}, "permittivity_at_633_nm": {"ε1": -9.6, "ε2": 24}, "dip_in_reflectance": {"wavelength_nm": 520, "reflectance_percent": 61}, "interband_ε2": {"0.5 eV": 46, "0.75 eV": 34, "1 eV": 42, "1.25 eV": 39, "1.5 eV": 28, "2 eV": 23, "3 eV": 16, "5 eV": 3.4}, "plasmonic_quality_−ε1/ε2_at_633_nm": 0.4, "colour_CIELAB": {"L*": 83, "a*": 3, "b*": -1, "C*": 3}, "sunlight_absorbed_by_an_opaque_piece_percent": 32, "daylight_through_a_10_nm_film_percent": 19, "width_of_hyperbolic_range_eV": 0.0, "absorption_of_a_small_sphere_in_water_um2_per_um3": {"400 to 700 nm": 13, "700 to 1350 nm": 4.0}, "mean_interband_ε2_from_800_to_2500_nm": 37}, "structure": {"cell": {"a": 9.601, "b": 4.172, "c": 6.923, "beta": 114.05}, "sites": [["Mg", "4i", 0.3459, 0, 0.2009], ["Au", "4i", 0.3588, 0, 0.7851], ["Al", "2a", 0, 0, 0], ["Al", "4i", 0.1188, 0, 0.4435]], "relaxed_in": "r²SCAN", "starting_structure": "a calculated one from the Alexandria database"}, "ground_state": {"method": "r²SCAN", "program": "dft", "energy_above_hull_meV_per_atom": 53, "magnetic_order": "none"}, "notes_on_the_results": {"notes": ["The free electrons' plasma energy is 6.10 eV (6.5 along b, 6.5 at 10° from c and 5.2 at 14° from a). The plasmon is given for light polarised in the direction in which the crystal conducts best. With the transitions between bands, the lowest plasmon lies at 15.30 eV, where that polarisation's ε₁ rises through zero and ε₂, with the free electrons' part, is 0.76.", "Up to 8 eV, the mean ε₂ of the transitions between bands has a local peak of 42 at 1.1 eV. For light polarised in the direction in which the crystal conducts best, the ε₂ of the transitions between bands is already over 1 at 0.3 eV, the lowest energy that is looked at, so no onset is given. A clear window, in which it stays under 1 just above the plasmon, is looked for only where the plasmon lies under 5 eV.", "At 633 nm, depending on the polarisation, the reflectance runs from 63 to 66%, a contrast of 3 points.", "The absorption of a small sphere of it in water has no strong, clear peak between 0.5 and 5 eV, but rises to 128 μm² per μm³ by 5 eV. The sphere's plasmon needs ε₁ near −3.5 and a small ε₂."]}, "run_times": {"this_property": ["r²SCAN single point with independent-particle optics (7 atoms, 480 k-points, 240-point k-mesh for the optics, 73 bands, k·p interpolation between the k-points): 75 s on 4 vCPUs (AMD EPYC)."]}}